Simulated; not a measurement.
{"formula": "TiNiIrGa", "space_group": "F-43m", "property": "orbital make-up of the electronic states", "method": {"name": "r²SCAN, with Löwdin's projections of the states", "program": "our DFT code", "known_error": "In our tests on 61 crystals, our DFT code and VASP agreed within 0.05 eV on a centre and 1 point on a share nine times in ten, but another choice of orbitals often changes a share by 10 to 60% of itself, and typically moves a centre by 0.1 eV, or by 0.3 for an early metal's d and 0.7 for a metal's p."}, "notes": ["Our DFT code projects the states on free atoms' orbitals, made orthogonal by Löwdin's method, and our own script averages over energy, so counts and shares are approximate.", "A shell's centre is the mean energy of the middle 80% of its filled states, over all its element's atoms, and its marks are the means around their 10% and 90% points. Its count includes its share of the bonds, so a formally empty shell has one too.", "Energies are from the valence-band top, and states are counted down to −12 eV, or −17 for Ti 3d, Ga 4s and Ga 4p. A shell may have gaps between its marks, so its centre is a mean and needn't be a level. Weight in a distant band can pull a mark far out, and the centre too.", "The shares of the highest filled and the lowest empty state are means over any states that are degenerate with them. Those within 0.3 eV can differ, since a flatter band nearby can outweigh that state.", "The rest of the states lies in shells that aren't named, such as most elements' outer s, or in no orbital, as between the atoms. Most metals' empty p shells aren't projected on, so their neighbours' counts and shares take in part of that weight.", "These states are calculated without spin–orbit coupling, which would split Ir 5d, and could mix or swap the make-up of the band edges.", "The remaining notes are on the crystal's structure and ground state.", "The ground state's two gaps alone don't show whether spin–orbit coupling has inverted the bands.", "r²SCAN can choose the wrong magnetic order, or give one to a crystal that really has none."], "caution": "The crystal's structure or ground state is in some doubt; see the notes after the results.", "values": {"filled_shells": {"Ti 3d": {"electrons_per_atom": 2.9, "centre_eV": -2.85, "lower_mark_eV": -5.7, "upper_mark_eV": -0.5}, "Ni 3d": {"electrons_per_atom": 8.8, "centre_eV": -2.62, "lower_mark_eV": -4.2, "upper_mark_eV": -1.3}, "Ir 5d": {"electrons_per_atom": 8.0, "centre_eV": -3.61, "lower_mark_eV": -5.5, "upper_mark_eV": -1.8}, "Ga 4s": {"electrons_per_atom": 1.2, "centre_eV": -8.07, "lower_mark_eV": -9.7, "upper_mark_eV": -3.2}, "Ga 4p": {"electrons_per_atom": 2.6, "centre_eV": -4.26, "lower_mark_eV": -6.7, "upper_mark_eV": -1.1}}, "shares_within_0.3_eV_of_the_valence_band_top_percent": {"Ti 3d": 44, "Ni 3d": 21, "Ir 5d": 16, "Ga 4p": 11, "Ga 4s": 1, "the rest": 6}, "shares_within_0.3_eV_of_the_conduction_band_bottom_percent": {"Ni 3d": 39, "Ti 3d": 28, "Ir 5d": 17, "Ga 4p": 10, "Ga 4s": 1, "the rest": 5}, "shares_of_the_highest_filled_state_percent": {"Ti 3d": 58, "Ni 3d": 18, "Ir 5d": 11, "Ga 4p": 8, "the rest": 6}, "shares_of_the_lowest_empty_state_percent": {"Ni 3d": 54, "Ti 3d": 21, "Ir 5d": 13, "Ga 4p": 4, "Ga 4s": 2, "the rest": 6}}, "structure": {"cell": {"a": 6.008}, "sites": [["Ti", "4a", 0, 0, 0], ["Ni", "4c", 0.25, 0.25, 0.25], ["Ir", "4d", 0.75, 0.75, 0.75], ["Ga", "4b", 0.5, 0.5, 0.5]], "relaxed_in": "r²SCAN", "starting_structure": "a calculated one from the Open Quantum Materials Database"}, "ground_state": {"method": "r²SCAN", "program": "our DFT code", "energy_above_hull_meV_per_atom": 15, "magnetic_order": "antiferromagnetic"}, "notes_on_the_results": {"notes": ["The remaining notes are on the crystal's structure and ground state.", "Calculated moments can open a gap as narrow as this crystal's in one that is really a metal, as r²SCAN's do in TaSe₂, though a real gap may also be wider."]}, "run_times": {"this_property": ["Our DFT code, r²SCAN single point with density of states (8 atoms, 8×8×8 k-mesh, 15×15×15 k-mesh for the density of states, spin-polarised): 42 s on 16 vCPUs (AMD EPYC)."]}}